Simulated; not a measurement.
{"formula": "Li3Nd2SmTe6", "space_group": "C2/m", "property": "relaxed structure and formation energy", "method": {"name": "r²SCAN+rVV10", "program": "our DFT code"}, "notes": ["A learned potential took the relaxation's first steps, and DFT finished it. No distortion of lower symmetry was looked for, except any that an order of spins or orbitals brings, so the crystal may be unstable against one.", "The values with spin–orbit coupling rest on a further run, with no atom moved. All the others leave it out. In our tests on six compounds, our DFT code and VASP differed by 0.01 eV per atom on average in the coupling's effect on the formation energy.", "The hull is built from a list of measured and predicted phases of these elements, in the same method. Most of those were relaxed by a learned potential and then loosely by DFT, which in a few left the potential's cell as it was.", "A label such as Li1 counts that element's sites, in the structure's order.", "The formation energy is relative to bcc Li, double hcp Nd, rhombohedral Sm and trigonal Te.", "Our list of phases has no other structure of this formula, so none was compared.", "Nd and Sm are calculated as trivalent, with their 4f electrons held in the core, so those moments and levels are left out. Their PAW files are pslibrary's, regenerated with an added f projector that was set by agreement with VASP.", "Holding 4f in the core leaves false steps in formation energy from one lanthanide to the next. The energy above the hull mostly cancels these steps. A frozen 4f shell overstates the lanthanides' contraction. In our r²SCAN tests against measured cells, insulators' volumes were typically 2% too large with Pr or Nd and 1 to 2% too small with Dy to Tm, against 0.5% too large with Y, La or Lu. Sm's empty 4f level may really lie below the conduction band, and narrow the gap.", "Without spin–orbit coupling, a narrow gap in r²SCAN+rVV10 of a compound of Sb, Te, Hg or Tl can be too wide as well as too narrow.", "With spin–orbit coupling a gap in r²SCAN+rVV10 is usually too narrow, so it needn't be nearer the real one than the gap without.", "Its values with spin–orbit coupling are our DFT code's without it, plus the changes that VASP finds in r²SCAN, since our DFT code can't add it with our PAW files that hold 4f electrons in the core."], "values": {"formation_energy_eV_per_atom": -1.528, "energy_above_hull_meV_per_atom": 3, "band_gap_eV": 1.02, "gap_is_direct": false, "least_direct_gap_eV": 1.67, "density_g_per_cm3": 5.68, "volume_Å3_per_atom": 29.88, "magnetic_order_without_4f_moments": "none", "formation_energy_with_spin_orbit_eV_per_atom": -1.515, "band_gap_with_spin_orbit_eV": 0.78, "least_direct_gap_with_spin_orbit_eV": 1.61, "dimensions_of_bonding": 3, "is_polar": false, "nearest_neighbours_Å": {"Li–Te": 3.05, "Sm–Te": 3.13, "Nd–Te": 3.16}, "neighbours": {"Li1": "6 Te (4 at 3.05 and 2 at 3.08 Å) [LiTe₆ octahedron]", "Li2": "6 Te (4 at 3.05 and 2 at 3.08 Å) [LiTe₆ octahedron]", "Nd": "6 Te at 3.16 Å [NdTe₆ octahedron]", "Sm": "6 Te at 3.13 Å [SmTe₆ octahedron]", "Te1": "3 Li (2 at 3.05 and 1 at 3.08 Å), 1 Sm at 3.13 Å and 2 Nd at 3.16 Å", "Te2": "3 Li (2 at 3.05 and 1 at 3.08 Å), 1 Sm at 3.13 Å and 2 Nd at 3.16 Å"}, "lowest_mixture_of_other_formulas": [{"formula": "Nd2Te3", "space_group": "Pnma", "share_of_atoms": 0.417, "formation_energy_eV_per_atom": -1.743, "structure_is_from": "the Materials Project"}, {"formula": "LiSmTe2", "space_group": "R-3m", "share_of_atoms": 0.333, "formation_energy_eV_per_atom": -1.532, "structure_is_by_analogy": true}, {"formula": "Li2Te", "space_group": "Fm-3m", "share_of_atoms": 0.25, "formation_energy_eV_per_atom": -1.178, "structure_is_from": "the Materials Project"}], "energy_above_that_mixture_meV_per_atom": 3}, "structure": {"cell": {"a": 7.661, "b": 13.268, "c": 7.5, "beta": 109.85}, "sites": [["Li", "2a", 0, 0, 0], ["Li", "4g", 0, 0.3334, 0], ["Nd", "4h", 0, 0.1667, 0.5], ["Sm", "2d", 0, 0.5, 0.5], ["Te", "4i", 0.2565, 0, 0.7607], ["Te", "8j", 0.2479, 0.1651, 0.2387]], "relaxed_in": "r²SCAN+rVV10", "before_relaxation": {"source": "a calculated one from the Alexandria database", "space_group": "C2/m", "cell": {"a": 7.704, "b": 13.344, "c": 7.542, "beta": 109.91}, "sites": [["Li", "2a", 0, 0, 0], ["Li", "4g", 0, 0.3328, 0], ["Nd", "4h", 0, 0.1666, 0.5], ["Sm", "2d", 0, 0.5, 0.5], ["Te", "4i", 0.2566, 0, 0.7612], ["Te", "8j", 0.2476, 0.1653, 0.2384]]}}, "notes_on_the_results": {"notes": ["Through its 6 Te, each Li shares edges with 6 Li, 4 Nd and 2 Sm, and corners with 4 Nd and 2 Sm. Through its 6 Te, Nd shares edges with 6 Li, 3 Nd and 3 Sm, and corners with 6 Li. Through its 6 Te, Sm shares edges with 6 Li and 6 Nd, and corners with 6 Li.", "No moments survive from a start with parallel spins.", "The band gap is indirect, from Γ to the zone-boundary point k = (0, 1, 0). The least direct gap lies at the zone-boundary point k = (0.5, 0.5, −0.5). Here k is in the reciprocal axes of the conventional cell.", "In VASP's r²SCAN, the gap with spin–orbit coupling is 0.81 eV, against 1.05 eV without it. Its band edges weren't searched for again with spin–orbit coupling, so its gap with that may be too wide."], "on_the_method": {"known_error": "On compounds with a large volume per atom in our tests, it missed measured formation enthalpies by 0.06 eV per atom and volumes by 1.7% on average. Its competing phases and elements may have used any of our builds. Put on one zero, their energies agreed within 0.13 meV per atom in nine of ten, but about one magnetic run in fifty ended in another state."}}, "run_times": {"relaxation_and_ground_state": ["The learned potential PET-OMat, first guess at the structure, which DFT may not use (12 atoms): 6 s on 4 vCPUs (AMD EPYC).", "Our DFT code, r²SCAN+rVV10 single point (12 atoms, 3×3×3 k-mesh, spin-polarised): 25 s on 4 vCPUs (Intel Xeon).", "Our DFT code, r²SCAN+rVV10 single point (12 atoms, 5×5×5 k-mesh): 12 s on 16 vCPUs (Intel Xeon).", "Our DFT code, r²SCAN+rVV10 relaxation (12 atoms, 3×3×3 k-mesh, 5 steps): 9 s on 16 vCPUs (Intel Xeon).", "Our DFT code, r²SCAN+rVV10 single point with band energies, 2 runs (12 atoms, 3×3×3 k-mesh): 4 s (bands at 28 k-points) and 6 s (bands at 77 k-points) on 16 vCPUs (AMD EPYC)."]}}